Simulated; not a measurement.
{"formula": "Sc4MgPdCu2", "space_group": "R-3m", "property": "plasma frequency and Fermi velocity", "method": {"name": "r²SCAN", "program": "The DFT code and BoltzTraP2 26.3.1", "known_error": "In our tests on 28 metals, its plasma frequencies missed the measured ones by 13% in the median and were mostly too high, most of all in the magnets Fe and FeSn, at 1.7 and 2.6 times the measured."}, "notes": ["BoltzTraP2 interpolated the bands from 8570 irreducible k-points. The sums over the Fermi surface are at 300 K, without spin–orbit coupling. The plasma frequency is Drude's, unscreened. All electrons are taken to have one mean free path λ, which isn't calculated. Correlations that make electrons heavier are left out."], "structure": {"cell": {"a": 4.705, "c": 23.242}, "sites": [["Sc", "6c", 0, 0, 0.1302], ["Sc", "6c", 0, 0, 0.3826], ["Mg", "3a", 0, 0, 0], ["Pd", "3b", 0, 0, 0.5], ["Cu", "6c", 0, 0, 0.2604]], "relaxed_in": "r²SCAN", "starting_structure": "a calculated one from the Alexandria database"}, "values": {"plasma_frequency_eV": 3.8, "rms_fermi_velocity_1e5_m_per_s": 3.85, "resistivity_times_mean_free_path_1e-16_ohm_m2": 13.9, "lowest_plasma_frequency_eV": 3.25, "highest_plasma_frequency_eV": 4.05, "resistivity_times_mean_free_path_along_best_axis_1e-16_ohm_m2": 12.4, "resistivity_times_mean_free_path_along_worst_axis_1e-16_ohm_m2": 18.1}, "ground_state": {"method": "r²SCAN", "program": "dft", "energy_above_hull_meV_per_atom": 49, "magnetic_order": "none"}, "notes_on_the_results": {"notes": ["The plasma frequency is 4.05 eV in the ab plane and 3.25 along c, with a root mean square of 3.80. On their own k-mesh, these sums have 0.69 states per eV and atom at the Fermi level.", "The resistivity times λ is 12.4 × 10⁻¹⁶ Ω m² in the ab plane and 18.1 along c, with a harmonic mean of 13.9."]}, "run_times": {"this_property": ["r²SCAN single point with band energies, 2 runs (8 atoms, 338 k-points): 16 s (bands at 58 k-points) and 28 s (bands at 144 k-points) on 4 vCPUs (AMD EPYC).", "r²SCAN single point with band energies, 15 runs (8 atoms, 338 k-points): from 13 s (bands at 320 k-points) to 39 s (bands at 1,445 k-points) on 16 vCPUs, summing to 5.9 min.", "BoltzTraP2, band interpolation and Boltzmann transport, 5 runs (8 atoms, 6 bands): from 4 s (58 irreducible k-points) to 54 s (2,891 irreducible k-points) on 4 vCPUs (AMD EPYC), summing to 74 s.", "BoltzTraP2, band interpolation and Boltzmann transport (8 atoms, 6 bands, 8,570 irreducible k-points): 5.2 min on 32 vCPUs (AMD EPYC).", "Together these used 4.5 vCPU-hours."]}}